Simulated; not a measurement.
{"formula": "ZnGaAlO4", "space_group": "Imma", "property": "point defect", "of": {"defect": "O vacancy", "site": ["O", "8i", 0.2298, 0.25, 0.0176]}, "method": {"name": "HSE06 supercell at one k-point, with the atoms held where r²SCAN left them after a search in PBEsol, and corrected for its size", "program": "VASP 6.6.1, with our DFT code for the band gap and the permittivities, and pydefect 0.10.1 for the correction", "known_error": "Seven anion vacancies' levels were 0.5 eV from measured ones on average."}, "notes": ["The remaining notes are on the crystal's structure and ground state.", "The gap in r²SCAN is typically 20 to 30% too narrow, by our tests."], "caution": "Some of these results are doubtful; see the notes after them.", "structure": {"cell": {"a": 5.76, "b": 5.835, "c": 8.22}, "sites": [["Zn", "4e", 0, 0.25, 0.6266], ["Ga", "4a", 0, 0, 0], ["Al", "4c", 0.25, 0.25, 0.25], ["O", "8h", 0, 0.0309, 0.2414], ["O", "8i", 0.2298, 0.25, 0.0176]], "relaxed_in": "r²SCAN", "starting_structure": "a calculated one from the Alexandria database"}, "values": {"host_band_gap_eV": 5.1, "stable_charges": [2, 0], "further_charges_may_be_stable": true, "transition_levels": [{"charges": "+2/0", "above_valence_band_eV": 2.94, "below_conduction_band_eV": 2.16}]}, "ground_state": {"method": "r²SCAN", "program": "our DFT code", "energy_above_hull_meV_per_atom": 8, "magnetic_order": "none"}, "notes_on_the_results": {"notes": ["Charges from +2 to 0 were calculated, in a supercell of 84 atoms whose images lie 10.0 Å apart. There, at one mean-value k-point, away from Γ, VASP relaxed eight defect structures with PBEsol, and then, with r²SCAN, the best at each charge that the defect held. A relaxation stops, often at its first step in the second functional, once it is predicted to gain under 4 meV more in the first or 8 meV in the second, and that gain is counted. One that runs out of steps may have up to 50 meV left. The size correction (after Kumagai and Oba) uses a static permittivity of 9.4 to 9.7 by axis. Of two sites it is on the one that is lowest at a charge of +2, by 0.08 eV in PBEsol. Its other charges were started only there, and on another site its levels may differ.", "VASP then ran HSE06 on three of the defect's structures and on the perfect cell, with the atoms held. Those are the states that were stable in r²SCAN or might become so, and the hybrid hasn't tested any other charge. The valence-band top is the perfect cell's highest level, moved by r²SCAN's step from its k-point to the true top, and the gap of 5.1 eV is HSE06's by our DFT code.", "As the Fermi level rises through the gap, the defect's charge goes from +2 to 0. (+2/0) lies 2.94 eV above the valence-band top and 2.16 eV below the conduction-band bottom. It takes more than one electron at once, but there the charge +1 lies 0.02 eV higher, so near that a negative U isn't shown. No negative state was found to be stable in the gap.", "Counting from the valence-band top, the study from r²SCAN's energies, in the same gap, has (+2/+1) at 2.90 eV; (+1/0) at 2.93 eV.", "At a charge of +2, its nearest Al (at first 1.91 Å away) moves about 0.25 Å outwards, its nearest Zn (at first 1.96 Å away) moves about 0.4 Å outwards, and its 2 nearest Ga (at first 1.98 Å away) move about 0.2 Å outwards. At a charge of 0, its nearest Al (at first 1.91 Å away) moves about 0.15 Å outwards, its nearest Zn (at first 1.96 Å away) moves about 0.35 Å inwards, and its 2 nearest Ga (at first 1.98 Å away) move about 0.1 Å inwards.", "No run was made at a negative charge, since the search stops where PBEsol shows no level of the defect's own for more electrons, so such a state isn't ruled out.", "HSE06 often makes so wide a gap too narrow, by a few tenths of an eV or, in the widest, by over 2 eV, so levels may lie further from one edge or both than is given, and one just inside the true gap may be missed."]}, "run_times": {"this_property": ["Our DFT code, r²SCAN single point (14 atoms, 4×4×4 k-mesh): 5 s on 4 vCPUs (Intel Xeon 6975P-C).", "Our DFT code, HSE06 single point with band energies (14 atoms, 48 k-points, bands at 2 k-points): 25 s on 16 vCPUs (Intel Xeon).", "Our DFT code, r²SCAN single point with band energies (14 atoms, 5×5×5 k-mesh, bands at 4 k-points): 9 s on 4 vCPUs (Intel Xeon 6975P-C).", "Our DFT code, r²SCAN DFPT Γ-point phonons, permittivity and Born charges with their ground state (14 atoms, 4×4×4 k-mesh, further k-points of its own for the field's response): 63 s on 4 vCPUs (Intel Xeon 6975P-C).", "pydefect, finite-size charge corrections, 9 runs: 2 to 3 s each on 4 vCPUs (AMD EPYC), summing to 20 s.", "Its runs, timed or not, include those on the perfect crystal, and the semilocal search for the defect's structures."]}}